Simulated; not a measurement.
{"material": "SrGaGe", "space_group": "P6_3/mmc (194)", "method": "Plane-wave PAW DFT in our DFT code, on a perfect, fully ordered crystal, which may really be disordered, or stable only at another pressure or temperature. The main method, r²SCAN, relaxed it at 0 K within its space group, and searched its primitive cell for a lower electronic or magnetic state. Its Fermi surface is in r²SCAN, PBEsol, LAK (the meta-GGA of Lebeda, Aschebrock and Kümmel), HSE06 and r²SCAN with spin–orbit coupling, all from that structure and any moments, with no further search. Spin–orbit coupling is left out unless it's named. The interpolated bands were cut into sheets at a row of energies, for a thermal mean at 295 K, and Chambers's formula was summed over the electrons' semiclassical orbits on them, without magnetic breakdown. Except in any section on phonons, the scattering isn't calculated. Every state is assumed to have either the same mean free path λ or the same relaxation time, whose size then cancels from the weak-field Hall coefficient.", "definitions": "The Hall tensor R is that of E = (R B) × J, and is negative for electrons. Its mean is a third of its trace. The Hall density is 1/|eR|, from that mean, and counts the carriers only for a single round pocket. ρλ is the resistivity times an equal path, and its mean is that of the mean conductivity. The Hall mobility is the size of the mean R over the mean resistivity, so in an anisotropic metal it mixes directions. It's left out where the anisotropy is extreme, or puts it above the mobility for every choice of axes. The ballistic conductance is per area of the named plane. x lies along a, y in the plane of a and b, and z at right angles to both.", "tests": "Our tests, as shares of a Hall tensor's largest component (or of 0.5e-10 m³/C, if that is more), for assumed scattering: in the main method, finer meshes and sheets moved about 4,000 metals' tensors at 0 K by a median 0.3%, about one in 100 by over 10%, and the worst by 56%. Our own sum over the triangles stands in for the orbits where the usual sheets failed, where ρλ differs over tenfold between directions, or where the tensors at 0 and 295 K lie very far apart. In PBEsol, VASP with BoltzTraP2 repeated 131 cells of up to 8 atoms within a median 2.5% for equal paths and 5% for equal times, though a tenth were over about 20% off, and the worst 73%. The finer settings moved the mean transverse magnetoresistance at 100 T nm by a median 0.3% of itself and up to 20%, where it's over 0.001%. HSE06's k-mesh is twice as coarse as the others', and neither it nor the phonons' meshes were tested.", "lab_check": "Our Hall coefficients missed their lab check, which was fixed beforehand for equal paths. In 15 nonmagnetic compounds at room temperature, two of them silicides and none an aluminide, the main method's differed from the measured ones by a median 59%, with one sign wrong, and 5 of 14 elements' signs were wrong too. For equal times the compounds' differed by 57%, with no sign wrong. With the phonons' own scattering they differed by 39%, with no sign wrong, in the 14 that gave a value. Most of the measurements are of films or were read off figures, and three doubtful ones were left out. Other studies of three of our worst misses, which we looked for only afterwards, differ from those used by up to tenfold and lie nearer to ours, so these figures may overstate our errors up to twofold.", "series": ["Crystals in P6_3/mmc with 4 Ga, 4 Ge and 2+2 X in the primitive cell: Hall coefficients"], "doubts": ["Some of these results are doubtful; see the notes after them."], "with_the_phonons'_scattering": "Its phonons weren't calculated, so its stability is unchecked too.", "Hall_coefficient_at_295_K_for_assumed_scattering_1e-10_m3_C": {"r²SCAN": {"equal_mean_free_paths": {"field along a": -1.62, "field along c": 4.52, "mean": 0.426}, "equal_relaxation_times": {"field along a": -3.83, "field along c": -2.8, "mean": -3.49}}, "PBEsol": {"equal_mean_free_paths": {"field along a": -1.45, "field along c": -2.23, "mean": -1.71}, "equal_relaxation_times": {"field along a": -2.0, "field along c": -13.5, "mean": -5.84}}, "LAK": {"equal_mean_free_paths": {"field along a": -1.35, "field along c": 3.26, "mean": 0.19}, "equal_relaxation_times": {"field along a": -4.27, "field along c": -2.6, "mean": -3.71}}, "HSE06": {"equal_mean_free_paths": {"field along a": -1.23, "field along c": 2.46, "mean": 0.001}, "equal_relaxation_times": {"field along a": -4.33, "field along c": -2.31, "mean": -3.66}}, "r²SCAN with spin–orbit coupling": {"equal_mean_free_paths": {"field along a": -1.62, "field along c": 4.54, "mean": 0.43}, "equal_relaxation_times": {"field along a": -3.86, "field along c": -2.85, "mean": -3.52}}}, "its_mean_for_equal_paths": {"sign": "The methods disagree on its sign.", "range_across_methods_1e-10_m3_C": 2.14, "as_percent_of_their_mean_size": 390.0, "equal_times_give_the_opposite_sign_in": ["r²SCAN", "LAK", "r²SCAN with spin–orbit coupling"]}, "from_that_mean": {"PBEsol": {"sign": "as of electrons", "Hall_density_1e22_per_cm3": 3.65, "Hall_density_per_atom": 0.909, "Hall_mobility_for_each_nm_of_path_cm2_V_s": 0.634}}, "by_band_in_r²SCAN_for_equal_paths": {"about": "The bands near the Fermi level, upwards in energy, but for those with next to no part. Two that a screw axis sticks together on a face of the zone count as one.", "bands": [{"percent_of_the_conductivity": 45.1, "part_of_the_mean_Hall_coefficient_1e-10_m3_C": 5.38}, {"percent_of_the_conductivity": 54.9, "part_of_the_mean_Hall_coefficient_1e-10_m3_C": -4.95}]}, "magnetoresistance": {"about": "The rise of the resistivity in a field, in % and to no finer than 0.001, for equal paths. It depends only on the field times the path. A mean is over fields and currents along x, y and z. These values have no lab check.", "transverse_mean": {"r²SCAN": {"100 T nm": 0.73, "1000 T nm": 31.0}, "PBEsol": {"100 T nm": 1.2, "1000 T nm": 37.0}, "LAK": {"100 T nm": 0.67, "1000 T nm": 30.0}, "HSE06": {"100 T nm": 0.68, "1000 T nm": 31.0}, "r²SCAN with spin–orbit coupling": {"100 T nm": 1.6, "1000 T nm": 41.0}}, "longitudinal_mean": {"r²SCAN": {"100 T nm": 0.28, "1000 T nm": 12.0}, "PBEsol": {"100 T nm": 0.38, "1000 T nm": 13.0}, "LAK": {"100 T nm": 0.26, "1000 T nm": 11.0}, "HSE06": {"100 T nm": 0.26, "1000 T nm": 11.0}, "r²SCAN with spin–orbit coupling": {"100 T nm": 0.28, "1000 T nm": 8.0}}, "in_r²SCAN_at_100_T_nm": {"field along x": {"current along x": 0.38, "current along y": 0.65, "current along z": 0.55}, "field along y": {"current along x": 0.65, "current along y": 0.38, "current along z": 0.55}, "field along z": {"current along x": 0.98, "current along y": 0.98, "current along z": 0.088}}}, "Fermi_surface": {"r²SCAN": {"rho_lambda_1e-16_ohm_m2": {"along a": 35.4, "along c": 20.9, "mean": 28.8}, "mean_speed_1e5_m_s": 5.0, "ballistic_conductance_1e15_S_m2": {"(0001)": 0.314, "(10-10)": 0.224, "(11-20)": 0.223, "(10-11)": 0.231}}, "PBEsol": {"rho_lambda_1e-16_ohm_m2": {"along a": 33.0, "along c": 19.7, "mean": 27.0}, "mean_speed_1e5_m_s": 4.76, "ballistic_conductance_1e15_S_m2": {"(0001)": 0.333, "(10-10)": 0.239, "(11-20)": 0.24, "(10-11)": 0.246}}, "LAK": {"rho_lambda_1e-16_ohm_m2": {"along a": 38.0, "along c": 21.0, "mean": 30.0}, "mean_speed_1e5_m_s": 4.98, "ballistic_conductance_1e15_S_m2": {"(0001)": 0.307, "(10-10)": 0.21, "(11-20)": 0.208, "(10-11)": 0.218}}, "HSE06": {"rho_lambda_1e-16_ohm_m2": {"along a": 39.9, "along c": 20.5, "mean": 30.3}, "mean_speed_1e5_m_s": 5.59, "ballistic_conductance_1e15_S_m2": {"(0001)": 0.309, "(10-10)": 0.202, "(11-20)": 0.201, "(10-11)": 0.211}}, "r²SCAN with spin–orbit coupling": {"rho_lambda_1e-16_ohm_m2": {"along a": 35.4, "along c": 21.0, "mean": 28.8}, "mean_speed_1e5_m_s": 4.99, "ballistic_conductance_1e15_S_m2": {"(0001)": 0.312, "(10-10)": 0.223, "(11-20)": 0.223, "(10-11)": 0.231}}}, "at_0_K": {"Hall_coefficient_1e-10_m3_C": {"r²SCAN": {"equal_mean_free_paths": {"field along a": -0.351, "field along c": 4.57, "mean": 1.29}, "equal_relaxation_times": {"field along a": -3.95, "field along c": -4.82, "mean": -4.24}}}, "largest_change_of_a_component_with_finer_meshes_and_sheets_in_r²SCAN": {"equal_mean_free_paths": {"1e-10_m3_C": 0.009, "percent_of_the_largest_component": 0.2}, "equal_relaxation_times": {"1e-10_m3_C": 0.006, "percent_of_the_largest_component": 0.1}}}, "copper_calculated_likewise": {"Hall_coefficient_at_295_K_1e-10_m3_C": {"with_the_phonons'_scattering": {"r²SCAN": -0.399, "PBEsol": -0.389, "RPBE": -0.477}, "equal_mean_free_paths": {"r²SCAN": -0.357, "PBEsol": -0.358, "LAK": -0.35, "HSE06": -0.375}, "equal_relaxation_times": {"r²SCAN": -0.452, "PBEsol": -0.453, "LAK": -0.444, "HSE06": -0.472}}, "transverse_magnetoresistance_at_100_T_nm_percent": {"r²SCAN": 0.027, "PBEsol": 0.027, "LAK": 0.027, "HSE06": 0.028}}, "structure_in_r²SCAN": {"conventional_cell": {"lengths_A": [4.2497, 4.2497, 19.1109], "angles_deg": [90.0, 90.0, 120.0]}, "primitive_vectors_A": [[4.2497, 0.0, 0.0], [-2.1248, 3.6803, 0.0], [0.0, 0.0, 19.1109]], "fractional_sites": [["Sr", 0.0, 0.0, 0.0], ["Sr", 0.0, 0.0, 0.5], ["Sr", 0.0, 0.0, 0.25], ["Sr", 0.0, 0.0, 0.75], ["Ga", 0.3333, 0.6667, 0.1429], ["Ga", 0.6667, 0.3333, 0.6429], ["Ga", 0.6667, 0.3333, 0.8571], ["Ga", 0.3333, 0.6667, 0.3571], ["Ge", 0.3333, 0.6667, 0.6121], ["Ge", 0.6667, 0.3333, 0.1121], ["Ge", 0.6667, 0.3333, 0.3879], ["Ge", 0.3333, 0.6667, 0.8879]]}, "notes_on_the_results": {"doubts": ["The mean Hall coefficient's sign depends on the scattering: r²SCAN's for equal paths is the opposite of that for equal times, and so may be wrong.", "In r²SCAN its bands' parts of the mean Hall coefficient for equal paths nearly cancel, so unequal scattering could change even its sign."]}, "run_times": ["r²SCAN relaxation of the crystal, with a search for lower electronic states, in our DFT code (12 atoms): 155 s on 32 vCPUs (AMD EPYC 9755).", "r²SCAN Fermi sheets at 295 K, with their orbits in a magnetic field, in our DFT code (12 atoms): 95 s on 16 vCPUs (Intel Xeon).", "r²SCAN Fermi sheets at 0 K, with their orbits in a magnetic field, in our DFT code, 2 runs (12 atoms): 31 to 51 s each on 16 vCPUs (AMD EPYC, Intel Xeon).", "PBEsol Fermi sheets at 295 K, with their orbits in a magnetic field, in our DFT code (12 atoms): 49 s on 16 vCPUs (Intel Xeon).", "LAK Fermi sheets at 295 K, with their orbits in a magnetic field, in our DFT code (12 atoms): 60 s on 16 vCPUs (Intel Xeon).", "HSE06 Fermi sheets at 295 K, with their orbits in a magnetic field, in our DFT code (12 atoms): 41 s on 16 vCPUs (AMD EPYC).", "r²SCAN with spin–orbit coupling Fermi sheets at 295 K, with their orbits in a magnetic field, in our DFT code (12 atoms): 266 s on 16 vCPUs (Intel Xeon)."]}